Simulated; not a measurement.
{"formula": "Tl2MgMnF6", "space_group": "Fm-3m", "property": "magnetic ordering temperature, exchange couplings and magnons", "method": {"name": "r²SCAN+U (U = 1.7 eV on Mn) fit to collinear orders' energies, with a classical Monte Carlo", "program": "The DFT code and UppASD 6.0.2", "known_error": "On oxides and fluorides with a U it was mostly too low, and came within a quarter of the measured ordering temperature for 7 of 9 in our first test but only 1 of 11 in a second, where it gave 0.1 to 2 times the measured one, and it was far too high for a ferromagnetic iodide."}, "notes": ["These values belong to the calculated collinear order, which may well not be the real one, and another order would have others.", "The couplings are from the energies of collinear orders, with the relaxed crystal held. 10 runs were made, in cells of up to 40 atoms. The k-meshes have 16 to 36 points.", "The model leaves out anisotropy, which can hold a collinear order against a small gain.", "The Curie–Weiss temperature is much rougher than an ordering temperature, and can have the wrong sign where couplings compete.", "A coupling's neighbours are the number of such pairs that an atom of its first site has, on average.", "With the same couplings, quantum spins S would have mean-field and Curie–Weiss temperatures (S + 1)/S times as large as these classical ones.", "With a U the couplings and magnons may still be too strong. Classical spins order too low, which can hide that in the temperature.", "The values leave out spin–orbit coupling.", "The remaining notes are on the crystal's structure and ground state.", "In our tests on five chlorides and bromides, the gap in r²SCAN with a U was up to 1.5 eV too narrow. We have tested no fluoride, whose gap may be several eV too narrow.", "With spin–orbit coupling a gap in r²SCAN+U is usually too narrow, so it needn't be nearer the real one than the gap without.", "r²SCAN+U can choose the wrong magnetic order, or give one to a crystal that really has none."], "caution": "Some of these results are doubtful; see the notes after them.", "values": {"neel_temperature_K": null, "mean_field_temperature_K": null, "curie_weiss_temperature_K": -3.0, "model_keeps_the_order": false, "magnon_bandwidth_meV": null, "mean_spins_with_what_they_induce_μB": {"Mn": 5.0}, "chief_couplings": [{"pair": "Mn–Mn", "distance_Å": 5.88, "neighbours": 12, "spins": "67% opposed", "J_meV": -0.06}, {"pair": "Mn–Mn", "distance_Å": 8.32, "neighbours": 6, "spins": "parallel", "J_meV": 0.0}]}, "structure": {"cell": {"a": 8.316}, "sites": [["Tl", "8c", 0.25, 0.25, 0.25], ["Mg", "4a", 0, 0, 0], ["Mn", "4b", 0.5, 0.5, 0.5], ["F", "24e", 0.2423, 0, 0]], "relaxed_in": "r²SCAN+U (U = 1.7 eV on Mn)", "starting_structure": "a calculated one from the Alexandria database"}, "ground_state": {"method": "r²SCAN+U", "program": "dft", "energy_above_hull_meV_per_atom": 0, "magnetic_order": "antiferromagnetic", "kind_of_order_is_decided_in_this_method": false}, "notes_on_the_results": {"notes": ["They are fitted to E = −Σ J e·e over pairs of unit vectors, so a positive J favours parallel spins. There are 2 couplings, out to 8.3 Å, which take in those of longer bonds. The fit misses the energies by 0.00 meV per spin, where those energies span 0.50 meV per spin.", "All of one atom's couplings add up to: Mn +0.22 meV. In such a sum each counts as positive where it favours this order. In the model, parallel spins lie 0.49 meV per spin above this order, with the structure held.", "Cooled in UppASD, the model ends in another collinear order, 0.01 meV per spin below this order. That gain is 8.0% of the cooled state's energy. In that state the Mn–Mn pairs at 5.88 Å that are opposed in this order have a mean cosine of −0.50, and the Mn–Mn pairs at 5.88 Å that are parallel in this order have a mean cosine of 0.00.", "In a classical Monte Carlo (UppASD) the cooled state orders at 0.33 K, against 0.91 K in mean field. Since that state isn't the collinear order that was calculated, neither of its temperatures is given as a value.", "The remaining notes are on the crystal's structure and ground state.", "The magnetic order is undecided, since the lowest states are too close to rank with confidence.", "The gap depends on the order: in r²SCAN+U and on the same k-points, another state, with a net moment of 5.0 μB per formula unit, has a gap that is 0.07 eV wider."]}, "run_times": {"this_property": ["r²SCAN+U single point, 6 runs (spin-polarised): from 16 s (20 atoms, 36 k-points) to 45 s (40 atoms, 16 k-points) on 4 vCPUs (Intel Xeon), summing to 2.6 min.", "r²SCAN+U single point, 4 runs (40 atoms, 16 k-points, spin-polarised): 12 to 19 s each on 16 vCPUs (Intel Xeon), summing to 60 s.", "UppASD, classical Heisenberg Monte Carlo temperature scan with the model's ground state (2 spins and 18 couplings per cell, supercells of some thousands of spins): 31 s on 16 vCPUs (Intel Xeon).", "Together these used 35 vCPU-minutes."]}}